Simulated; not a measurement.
{"formula": "NiPd3", "space_group": "I4/mmm", "property": "magnetic moments under pressure", "method": {"name": "r²SCAN, from cells of slightly less and more volume with the shape and atoms relaxed, at 0 K", "program": "dft", "known_error": "In our tests of r²SCAN on three strongly magnetic metals, the net moment's fall with pressure was within 12% of the measured one in two of them, but three times too small in YFe₂, and in 29 crystals whose d ln m/d ln V was 1 or more, another meta-GGA found no magnetic order in half, and typically differed by a factor of two in the rest."}, "notes": ["The remaining notes are on the crystal's structure and ground state.", "r²SCAN can give a metal moments that are too large, or that the real one lacks, and can choose the wrong order."], "caution": "Some of these results are doubtful; see the notes after them.", "structure": {"cell": {"a": 3.832, "c": 15.374}, "sites": [["Ni", "4e", 0, 0, 0.1256], ["Pd", "4c", 0, 0.5, 0], ["Pd", "4d", 0, 0.5, 0.25], ["Pd", "4e", 0, 0, 0.3751]], "relaxed_in": "r²SCAN", "starting_structure": "a calculated one from the Alexandria database"}, "values": {"log_moment_slope_with_log_volume": null, "hydrostatic_bulk_modulus_GPa": null}, "ground_state": {"method": "r²SCAN", "program": "dft", "energy_above_hull_meV_per_atom": 38, "magnetic_order": "ferromagnetic"}, "notes_on_the_results": {"notes": ["Under pressure the energy jumps in a strained cell, as it does where the electrons end in another state, so the numbers that follow may be far off, and don't count as results. With 2% less and more volume (steps of 0.02 in ln V), and the shape and atoms relaxed, in the same magnetic order, the pressure changes by +3.72 and −3.29 GPa, which is a bulk modulus of 175 GPa. Each 1% of volume changes a by 0.31% and c by 0.39%. The integral of the spin density's size, which is 0.58 μB per atom, changes by −0.96% when squeezed and by +1.36% when stretched, so d ln m/d ln V is 0.58. The net moment changes by −0.020 and +0.028 μB per formula unit.", "Its elastic constants didn't settle whether the structure is mechanically stable, and these results are for it with its symmetry kept.", "The remaining notes are on the crystal's structure and ground state.", "The crystal lies 38 meV per atom above another structure of this formula, one built by analogy with a form of NiPdPt₂, in space group P4/mmm.", "A distortion to a lower symmetry shifts atoms by up to 0.01 Å, which is averaged out in the structure that is given."]}, "run_times": {"this_property": ["r²SCAN relaxation in a fixed cell, 8 runs (32 atoms, 240 k-points, spin-polarised): from 1.8 min (1 step) to 4.5 min (3 steps) on 16 vCPUs (AMD EPYC), summing to 30 min."]}}